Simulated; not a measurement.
{"formula": "TiNbPt6", "space_group": "P4/mmm", "property": "altermagnetism and spin splitting", "method": {"name": "r²SCAN", "program": "dft", "known_error": "Its classing of a given order agreed with a second analysis for all 137 antiferromagnets in our tests, so it is as sure as the calculated order and structure."}, "notes": ["In the calculated order, spins are opposed in all of the Nb–Nb pairs at 3.95 Å and in all of the Ti–Ti pairs at 3.95 Å. The real crystal's pattern can be another.", "The values leave out spin–orbit coupling."], "caution": "The crystal's structure or ground state is in some doubt; see the notes after the results.", "values": {"is_altermagnet": false, "largest_spin_moment_within_a_sphere_μB": 0.36}, "structure": {"cell": {"a": 3.948, "c": 7.901}, "sites": [["Ti", "1a", 0, 0, 0], ["Nb", "1b", 0, 0, 0.5], ["Pt", "1c", 0.5, 0.5, 0], ["Pt", "1d", 0.5, 0.5, 0.5], ["Pt", "4i", 0, 0.5, 0.2483]], "relaxed_in": "r²SCAN", "starting_structure": "a calculated one from the Alexandria database"}, "ground_state": {"method": "r²SCAN", "program": "dft", "energy_above_hull_meV_per_atom": 80, "magnetic_order": "antiferromagnetic", "kind_of_order_is_decided_in_this_method": false}, "notes_on_the_results": {"notes": ["It isn't an altermagnet, since a translation takes one spin's atoms to the other's, which makes the two spins' bands the same at every k-point. None of the orders that were searched is one.", "The remaining notes are on the crystal's structure and ground state.", "The magnetic order is undecided, since the lowest states are too close to rank with confidence. DFT often gives a metal weak moments that the real one lacks, so this one's may not be real."]}}